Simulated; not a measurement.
{"material": "amorphous In₂₀Se₈₀", "family": "infrared chalcogenide glasses", "design": {"base": "Se", "second": "In", "second_percent": 20, "third": null, "third_percent": 0, "fourth": null, "fourth_percent": 0}, "nominal_atomic_percent": {"In": 20.0, "Se": 80.0}, "method": "One cell of this glass, which learned potentials quenched from the melt and DFT then relaxed. One cell's values scatter about the glass's. The melts were cooled under a load, which was chosen to bring six trial glasses near their measured densities. So fast a quench leaves more disorder than a real glass has, and the composition may really crystallise or unmix. VASP then calculated the cells in r²SCAN+rVV10 at one k-point, without spin. A cell counts as relaxed if no force is over 0.15 eV/Å. A learned potential proposes how the ions follow a strain or a field, and directions in which it slides are pinned. That can leave one cell's modulus a fifth too high. The moduli are Voigt's averages, an upper bound. Neighbours are counted within 0.4 Å of the sum of their covalent radii but not across four-membered rings, and their means are over the atoms. The mean bond length averages each kind of bond's median. The formation energy is from the elements' crystals and molecules, whose runs had their own cutoff and k-meshes, with no correction. The electrons' responses are plain r²SCAN's. The spectrum is of independent electrons on a finer mesh, with the empty bands raised by HSE06's shift. Tauc's line is fitted where α is 100,000 to 400,000 per cm. The index is at 1550 nm, from that spectrum alone. The index leaves out the defects' absorption, below the Tauc gap or under 0.25 eV in r²SCAN. A nearly gapless cell's index can be a fifth from the others'.", "check_against_measurements": {"summary": "Against measurements on chalcogenide films and glasses, this method's mean error, and its root-mean-square error in a change, were: density 3% low and 4% (32 cases, and 1 with no value); Young's modulus 14% low and 20% (32 cases); index 7% high and 11% (18 cases); dielectric constant κ 4% high and 24% (8 cases, and 2 with no value); Tauc gap 22% low and 29% (27 cases). Over amorphous materials of all sorts, they were 1% high and 2% for 50 bond lengths, and 1% high and 13% for 53 coordination numbers. Between like materials the Tauc gap did no better than predicting no change. There were too few cases to judge dielectric constant κ. No formation energy or thermal conductivity was compared.", "properties": {"density": {"bar": "met", "least_change_taken_as_resolved": "10%"}, "Young's modulus": {"bar": "missed, with an error in a change of 20%, against a bar of 13% and 44% for predicting no change", "least_change_taken_as_resolved": "22%"}, "refractive index": {"bar": "missed, with an error in a change of 11%, against a bar of 3.5% and 22% for predicting no change", "least_change_taken_as_resolved": "13%"}, "mean bond length": {"bar": "missed, with an error in a change of 2.7% among films, against a bar of 2% and 22% for predicting no change", "least_change_taken_as_resolved": "4%"}, "mean coordination number": {"bar": "missed, with an error in a change of 13% (15% among films), against a bar of 10% and 69% for predicting no change", "least_change_taken_as_resolved": "17%"}}, "failed": {"Tauc gap, between like materials": "an error in a change of 29%, against a bar of 9% and 24% for predicting no change"}}, "atoms_in_the_cell": {"In": 20, "Se": 80}, "density_g_per_cm3": 4.851, "youngs_modulus_gpa": 20.566, "mean_coordination": 2.88, "mean_bond_length_angstrom": 2.582, "formation_energy_ev_per_atom": -0.226, "bulk_modulus_gpa": 18.022, "shear_modulus_gpa": 7.851, "failures": [], "structure_from_the_learned_potential": {"cubic_cell_side_angstrom": 14.12, "positions_angstrom": {"In": [[6.475, 13.884, 0.627], [7.122, 0.564, 4.453], [6.039, 4.299, 5.059], [6.949, 6.891, 13.306], [9.359, 11.07, 3.211], [10.133, 0.444, 9.964], [6.344, 12.995, 10.991], [12.527, 10.332, 4.497], [5.334, 12.075, 7.51], [6.342, 9.382, 10.395], [3.099, 5.785, 13.899], [2.982, 0.678, 1.225], [6.208, 1.817, 8.629], [5.748, 10.968, 3.518], [2.836, 3.12, 7.874], [5.076, 5.401, 9.476], [6.305, 10.559, 13.809], [9.275, 8.768, 6.271], [5.862, 7.206, 2.547], [6.641, 3.684, 1.62]], "Se": [[1.364, 9.233, 2.77], [10.748, 4.295, 10.793], [4.427, 7.682, 10.285], [7.803, 1.306, 10.683], [12.393, 3.802, 2.551], [7.394, 11.364, 8.969], [9.221, 6.65, 4.839], [1.793, 2.983, 0.536], [13.748, 6.544, 0.561], [4.69, 10.955, 11.746], [11.234, 4.526, 6.36], [1.564, 6.285, 1.866], [1.513, 2.281, 12.412], [7.967, 10.813, 5.392], [4.219, 3.058, 10.096], [4.186, 8.932, 4.221], [6.58, 4.737, 11.956], [4.533, 13.9, 9.117], [10.867, 12.283, 7.048], [1.953, 5.934, 11.555], [11.529, 9.894, 6.956], [13.582, 7.223, 5.027], [1.109, 1.29, 8.479], [10.451, 12.001, 10.411], [3.355, 5.577, 7.181], [0.349, 4.198, 11.682], [9.878, 5.159, 12.931], [8.082, 8.938, 12.304], [4.519, 4.915, 2.979], [12.156, 12.972, 1.809], [10.083, 1.41, 1.108], [1.614, 9.713, 10.039], [6.891, 6.817, 5.004], [13.143, 12.939, 6.901], [10.15, 1.002, 7.343], [7.926, 0.274, 7.002], [7.925, 8.078, 8.414], [7.408, 9.556, 1.94], [7.992, 12.477, 13.106], [5.081, 13.039, 5.074], [1.034, 8.285, 6.479], [12.043, 1.533, 11.445], [11.482, 12.839, 4.126], [8.213, 2.237, 14.06], [13.108, 13.659, 12.193], [1.63, 12.051, 9.56], [8.347, 13.422, 2.518], [11.242, 12.318, 12.596], [12.02, 6.06, 2.078], [11.112, 7.12, 13.098], [8.024, 3.008, 3.975], [13.766, 0.504, 1.797], [3.416, 10.305, 7.452], [1.467, 6.662, 8.098], [4.62, 11.918, 1.341], [10.912, 7.808, 10.848], [1.775, 0.145, 6.572], [8.661, 5.975, 9.061], [11.178, 9.36, 2.565], [2.988, 13.791, 12.934], [5.079, 0.681, 12.61], [0.278, 9.673, 11.911], [11.938, 2.721, 0.496], [4.95, 3.907, 13.474], [12.86, 3.191, 7.425], [4.83, 2.342, 6.285], [1.701, 10.708, 13.566], [1.48, 13.459, 2.803], [0.929, 10.73, 4.596], [12.074, 6.657, 6.795], [4.846, 8.711, 6.502], [0.081, 10.207, 1.069], [4.704, 7.887, 0.216], [7.086, 4.516, 7.948], [5.212, 1.402, 2.334], [0.848, 1.575, 4.782], [8.024, 5.974, 1.381], [12.266, 5.97, 10.211], [13.502, 12.526, 9.268], [0.549, 3.563, 5.923]]}}, "structure_relaxed_by_dft": {"cubic_cell_side_angstrom": 14.34, "positions_angstrom": {"In": [[6.745, 14.242, 0.746], [7.145, 0.649, 4.586], [6.133, 4.451, 5.221], [7.092, 7.058, 13.614], [9.472, 11.297, 3.266], [10.14, 0.229, 10.15], [6.342, 13.161, 11.134], [12.612, 10.494, 4.571], [5.257, 12.256, 7.662], [6.327, 9.505, 10.651], [3.31, 5.762, 14.32], [3.203, 0.73, 1.328], [6.276, 1.848, 8.807], [5.862, 11.255, 3.572], [2.968, 3.212, 8.004], [5.265, 5.47, 9.807], [6.523, 10.823, 14.046], [9.275, 9.002, 6.436], [6.001, 7.317, 2.653], [6.833, 3.83, 1.727]], "Se": [[1.536, 9.745, 2.688], [10.87, 4.197, 10.788], [4.444, 7.754, 10.52], [7.885, 1.265, 10.855], [12.641, 4.116, 2.283], [7.32, 11.481, 9.122], [9.256, 6.815, 5.073], [2.083, 3.199, 0.932], [14.188, 6.972, 0.548], [4.746, 11.134, 12.064], [11.562, 4.341, 5.871], [1.598, 6.652, 1.981], [1.206, 2.451, 13.203], [8.107, 11.094, 5.488], [4.298, 3.112, 10.289], [4.215, 9.218, 4.146], [6.842, 4.893, 12.185], [4.563, 14.139, 9.298], [11.052, 12.327, 7.196], [1.948, 5.954, 12.057], [11.741, 9.862, 7.018], [13.979, 7.044, 4.959], [1.097, 1.535, 8.638], [10.519, 11.966, 10.471], [3.413, 5.709, 7.4], [0.192, 4.435, 12.475], [10.251, 5.479, 12.819], [8.177, 9.126, 12.525], [4.628, 5.01, 3.052], [12.367, 13.152, 1.954], [10.276, 1.549, 1.229], [1.578, 9.873, 10.177], [6.864, 7.023, 5.186], [13.324, 13.073, 7.206], [10.28, 0.698, 7.512], [7.982, 0.253, 7.152], [8.037, 8.264, 8.645], [7.511, 9.797, 2.008], [8.114, 12.828, 13.289], [5.132, 13.252, 5.207], [0.881, 8.194, 6.614], [12.06, 1.258, 11.68], [11.696, 13.01, 4.284], [8.344, 2.281, 0.075], [12.961, 13.642, 12.668], [1.606, 12.253, 9.883], [8.534, 13.724, 2.7], [11.264, 12.026, 12.663], [12.23, 6.352, 1.809], [11.711, 7.243, 12.662], [8.122, 3.117, 4.141], [14.017, 0.442, 1.816], [3.255, 10.571, 7.503], [1.471, 6.717, 8.3], [4.837, 12.283, 1.352], [11.478, 7.691, 10.336], [1.813, 0.135, 6.931], [8.805, 6.112, 9.114], [11.308, 9.576, 2.565], [3.086, 14.292, 13.153], [5.237, 0.707, 12.833], [0.21, 9.664, 12.035], [12.072, 2.806, 0.389], [5.228, 3.979, 13.687], [13.252, 3.37, 7.126], [4.938, 2.405, 6.406], [1.57, 10.526, 13.806], [1.541, 13.501, 2.512], [0.857, 10.858, 4.625], [11.944, 6.655, 6.12], [4.677, 8.989, 6.486], [14.2, 10.226, 1.053], [4.805, 7.978, 0.304], [7.168, 4.636, 8.1], [5.382, 1.512, 2.45], [0.943, 1.257, 4.91], [8.187, 6.154, 1.484], [12.48, 5.608, 9.872], [13.762, 12.89, 9.583], [0.801, 3.435, 5.635]]}}, "run_times": ["melt and quench on a learned NEP in LAMMPS, and an anneal on PET-MAD-S 1.6, 6 runs (100 atoms): 1,172 to 1,996 s each on 4 vCPUs (AMD EPYC).", "r²SCAN+rVV10 relaxation in VASP, 5 runs (100 atoms): 1,057 to 1,681 s each on 16 vCPUs (AMD EPYC, Intel Xeon).", "r²SCAN response to a field in VASP, with no result, 2 runs: 93 to 132 s each on 16 vCPUs (AMD EPYC).", "r²SCAN+rVV10 elastic constants in VASP, 5 runs (100 atoms): 972 to 1,943 s each on 16 vCPUs (AMD EPYC, Intel Xeon).", "HSE06 levels in VASP, 3 runs (100 atoms): 255 to 2,210 s each on 16 vCPUs (AMD EPYC, Intel Xeon).", "r²SCAN optical spectrum in VASP, 3 runs (100 atoms): 334 to 841 s each on 16 vCPUs (AMD EPYC, Intel Xeon).", "r²SCAN response to a field in VASP (100 atoms): 3,008 s on 16 vCPUs (AMD EPYC).", "r²SCAN+rVV10 force constants in VASP (100 atoms): 515 s on 16 vCPUs (Intel Xeon)."]}